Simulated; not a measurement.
{"formula": "La5GaSe8", "space_group": "I-4", "property": "Bader charges", "method": {"name": "r²SCAN+rVV10, with Bader's analysis of the density", "program": "our DFT code", "known_error": "In our tests on over 100 crystals, our DFT code's and VASP's mean charges of an element differed by 0.01 e in the median, and by about 0.3 e at most, in perchlorates, where our DFT code's match a calculation with all the electrons."}, "notes": ["A Bader charge is not an oxidation state: in a salt it's usually smaller, and in an alloy it also counts how the atoms share the space.", "Our own script averages the atoms' charges, and gives any maximum of the density on a bond between two like atoms of a non-metal or metalloid to those atoms.", "The remaining notes are on the crystal's structure and ground state.", "The gap in r²SCAN+rVV10 is typically 20 to 30% too narrow, by our tests."], "values": {"mean_charges_e": {"La": 1.82, "Ga": 0.54, "Se": -1.21}, "mean_basin_volumes_Å3": {"La": 21.4, "Ga": 21.2, "Se": 30.5}}, "structure": {"cell": {"a": 9.078, "c": 9.039}, "sites": [["La", "2a", 0, 0, 0], ["La", "8g", 0.1309, 0.2482, 0.6206], ["Ga", "2c", 0, 0.5, 0.25], ["Se", "8g", 0.0747, 0.1718, 0.2983], ["Se", "8g", 0.0754, 0.321, 0.9409]], "relaxed_in": "r²SCAN+rVV10", "starting_structure": "a calculated one from the Alexandria database"}, "ground_state": {"method": "r²SCAN+rVV10", "program": "our DFT code", "energy_above_hull_meV_per_atom": 37, "magnetic_order": "none"}, "run_times": {"this_property": ["Our DFT code, r²SCAN+rVV10 single point with Bader charges (14 atoms, 96 k-points): 50 s on 4 vCPUs (AMD EPYC)."]}}